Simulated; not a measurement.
{"compound": "Al3Dy(Me)12", "formula": "C12H36Al3Dy", "g_per_mol": 423.9, "ligands_with_charges_guessed_from_their_bond_lengths": {"Me": "[CH3-], bound 6 by 1 C, 6 by 1 C to 2 metal atoms"}, "crystal": "The start is a measured structure (at 100 K, König et al., 2014, doi:10.1039/c3dt52337c; COD 7029100). As it's used here, it's in P2_1/c and is made of molecules, with 8 C12H36Al3Dy in a primitive cell.", "method": "Plane-wave PAW DFT in VASP 6.6.1, at 520 eV, without spin–orbit coupling. rev-vdW-DF2 relaxed the crystal, with its cell and in its starting symmetry unless a mode at Γ proved clearly unstable, and the free molecule. r²SCAN-D4, r²SCAN+rVV10 and, in all but the dearest crystals, PBE0-D4 are single points on those structures. The compound is taken to stay this crystal and to evaporate whole: melting, other crystal forms, the loss of a ligand and decomposition weren't calculated, so a value doesn't show that it can be sublimed. Each molecule is in a cube that keeps it over 9 Å from its images, with a dipole correction. The crystal's k-mesh is 2×1×1 for its energies, in a primitive cell of 7.3×17.4×31.8 Å, and repeats over at least 10.5 Å for its relaxation. PBE0's exact exchange is cut off at 7 Å in both phases. No larger or smaller molecule was tried in the vapour. Its vibrations weren't calculated, so it has no vapour pressure, and the crystal's stability is untested.", "known_errors": ["In a check against measurements, rev-vdW-DF2 met our marks for enthalpies and temperatures, but missed our mark for changes between like compounds. They're mostly halides, carbonyls, cyclopentadienyls and β-diketonates, with no amide or alkoxide. Some vibrations, single points and gases' shapes were redone after its first scores.", "On 69 measured crystals the enthalpy's mean error was 13% in rev-vdW-DF2, 13% in r²SCAN-D4, 19% in r²SCAN+rVV10 and 11% in PBE0-D4, with biases of +8%, +3%, +17% and +3%. Part of that is the measurements', as two of one compound differ by 13% on average, in the 39 that have several. In rev-vdW-DF2 the change between 92 like pairs was off by 14 kJ/mol (81% of its mean size), with the right sign in 40 of the 53 changes of 10 kJ/mol or more.", "On 29, the kelvins at which a measured pressure is reached were off by 8%, 12%, 8% and 12%, in that order of methods, and the pressures by a mean 1.0, 1.6, 1.0 and 1.7 powers of ten. For the 16 metal-organics, hypothetical packings included, log10 of the calculated pressure over the measured one averaged +1.2, +1.9, +0.1 and +2.4, and 9 M(acac)3's entropies of sublimation were 12 to 20% too high, which r²SCAN+rVV10's high enthalpies offset.", "Hypothetical packings were off by 24% in 25 enthalpies and 15% in 6 temperatures, in rev-vdW-DF2. The worst temperature, ZrBr4's, was off by -44%.", "A second DFT program, our DFT code, repeated 44 early crystals' static energies on the same structures. It differed by a mean 1.5% in r²SCAN+rVV10, but was always lower in rev-vdW-DF2: by 4 to 7% for compounds with carbon, and by up to 18% for halides.", "In small crystals, 680 eV (six tested) or finer grids (five) moved the static energies by 0.6% at most. Another 3 Å on the least vacuum and the mesh's least repeat (eleven) moved them by up to 0.3%, or 2% in SbI3. A larger cell for the vibrations moved six crystals' entropies by up to 1.6%, and their lowest optical modes by up to 7%, but in 39 whose first cell had forces of over 0.04 eV/Å it moved the entropy by up to 6%, and in 17 of those a low mode by 10 to 58%. ", "For a random 30 early molecules of over 35 atoms, a longer search of the gas's shapes, from another seed, gained at most 0.6 kJ/mol (0.3% of the static energy). "], "spin": {"net_unpaired_electrons": "0", "about": "No other spin of the crystal's own molecule was calculated. The 4f shell of Dy is held in the core, and isn't counted."}, "sublimation": [{"change": "Al3Dy(Me)12, crystal → Al3Dy(Me)12, gas", "static_energy_kJ_per_mol": {"rev-vdW-DF2": 122.2, "r²SCAN-D4": 108.3, "r²SCAN+rVV10": 121.0, "PBE0-D4": 106.4, "range": "15.8 kJ/mol, 14% of their mean size"}, "enthalpy_at_298_K_kJ_per_mol_guessed_as_2RT_less": {"rev-vdW-DF2": 117.2, "r²SCAN-D4": 103.3, "r²SCAN+rVV10": 116.1, "PBE0-D4": 101.4, "range": "15.8 kJ/mol, 14% of their mean size"}}], "parts_of_the_first_static_energy_kJ_per_mol": {"parting_the_rigid_molecules_in_rev-vdW-DF2": 128.7, "their_relaxing_in_the_gas_in_rev-vdW-DF2": -6.5, "the_D4_term_of_r²SCAN-D4": 70.6, "the_D4_term_of_PBE0-D4": 116.5}, "in_rev-vdW-DF2": {"mean_bonds_Å": {"measured": {"Al–C": 2.028, "Dy–C": 2.525, "Al to Dy (bridged, and perhaps no bond)": 3.078}, "relaxed_crystal": {"Al–C": 2.04, "Dy–C": 2.509, "Al to Dy (bridged, and perhaps no bond)": 3.057}, "gas": {"Al–C": 2.04, "Dy–C": 2.511, "Al to Dy (bridged, and perhaps no bond)": 3.063}}, "crystal": {"density_g_per_cm3": 1.405, "short_contacts_between_molecules_Å": {"H···H": 2.16, "C···H": 2.83, "C···C": 3.59, "Al···C": 4.21}, "space_group": "P2_1/c", "hall_symbol": "-P 2ybc", "cell_Å_and_degrees": [7.262, 17.381, 31.832, 90.0, 94.048, 90.0], "fractional_sites": "Dy 0.4684 0.0938 0.1506; Dy 0.1061 0.6327 0.0961; Al 0.7072 0.2371 0.1672; Al 0.2750 0.0649 0.0631; Al 0.4080 0.9846 0.2233; Al 0.2832 0.6800 0.0157; Al 0.1088 0.4677 0.1295; Al 0.9008 0.7538 0.1441; C 0.9364 0.2386 0.2052; C 0.6293 0.3335 0.1377; C 0.0278 0.0159 0.0585; C 0.3912 0.0976 0.0112; C 0.3784 0.8724 0.2154; C 0.4046 0.0272 0.2809; C 0.4869 0.2050 0.2019; C 0.7492 0.1515 0.1225; C 0.2572 0.1653 0.0993; C 0.4553 0.9879 0.0963; C 0.6645 0.0123 0.2009; C 0.1989 0.0412 0.1866; C 0.5099 0.6302 0.9971; C 0.1564 0.7622 0.9816; C 0.1068 0.3760 0.0925; C 0.1102 0.4522 0.1913; C 0.6805 0.7208 0.1726; C 0.9675 0.8641 0.1457; C 0.3443 0.7285 0.0753; C 0.0905 0.5912 0.0203; C 0.3420 0.5326 0.1161; C 0.8716 0.5323 0.1116; C 0.1209 0.6864 0.1694; C 0.8523 0.7285 0.0798; H 0.9674 0.1834 0.2214; H 0.9307 0.2830 0.2299; H 0.0570 0.2536 0.1875; H 0.6392 0.3820 0.1603; H 0.4857 0.3321 0.1237; H 0.7182 0.3477 0.1120; H 0.9255 0.0532 0.0411; H 0.9742 0.0033 0.0894; H 0.0293 0.9608 0.0413; H 0.3398 0.0619 0.9842; H 0.5433 0.0927 0.0140; H 0.3573 0.1581 0.0031; H 0.5021 0.8420 0.2291; H 0.3594 0.8545 0.1821; H 0.2586 0.8502 0.2311; H 0.2637 0.0429 0.2889; H 0.4912 0.0791 0.2860; H 0.4568 0.9841 0.3042; H 0.5163 0.2548 0.2230; H 0.4869 0.1562 0.2245; H 0.3417 0.2155 0.1901; H 0.6620 0.1427 0.0927; H 0.8122 0.0951 0.1316; H 0.8673 0.1839 0.1114; H 0.1601 0.1905 0.0747; H 0.3712 0.2082 0.1020; H 0.1796 0.1704 0.1281; H 0.4169 0.9544 0.1241; H 0.4343 0.9461 0.0701; H 0.6077 0.9953 0.0987; H 0.7335 0.0686 0.2073; H 0.7324 0.9741 0.2251; H 0.7145 0.9889 0.1713; H 0.1547 0.0247 0.1537; H 0.1688 0.1033 0.1906; H 0.0943 0.0130 0.2050; H 0.4815 0.6018 0.9662; H 0.5651 0.5851 0.0192; H 0.6222 0.6719 0.9932; H 0.2182 0.8194 0.9881; H 0.0082 0.7665 0.9872; H 0.1639 0.7510 0.9477; H 0.1451 0.3241 0.1112; H 0.2039 0.3797 0.0674; H 0.9690 0.3643 0.0770; H 0.9816 0.4238 0.1996; H 0.1228 0.5063 0.2095; H 0.2258 0.4146 0.2028; H 0.7057 0.7222 0.2073; H 0.6355 0.6616 0.1645; H 0.5627 0.7596 0.1648; H 0.8549 0.8975 0.1291; H 0.9860 0.8862 0.1782; H 0.0946 0.8779 0.1301; H 0.4386 0.7696 0.0612; H 0.4339 0.7004 0.1005; H 0.2475 0.7672 0.0908; H 0.1206 0.5348 0.0356; H 0.1030 0.5784 0.9866; H 0.9404 0.6028 0.0213; H 0.4318 0.4831 0.1251; H 0.4011 0.5792 0.1368; H 0.3779 0.5449 0.0833; H 0.8212 0.5412 0.0782; H 0.8208 0.5811 0.1303; H 0.7861 0.4838 0.1215; H 0.1125 0.7150 0.2003; H 0.2683 0.6950 0.1632; H 0.1013 0.6246 0.1769; H 0.7725 0.6777 0.0678; H 0.9482 0.7449 0.0556; H 0.7496 0.7755 0.0773"}, "gas": {"Al3Dy(Me)12": {"search": "The learned potential OrbMol-v2 relaxed 16 shaken starts, with any groups turned, and no other isomer tried. DFT relaxed the shape that it has in the crystal's start, and the potential's lowest. They ended within 0.3 kJ/mol.", "ligand_atoms_at_bonding_distance": "Al has 4 C (×3); Dy has 6 C", "dipole_D": 0.01, "structure_Å": "Dy 0.000 0.000 0.000; Al 1.143 -2.381 1.552; Al 1.295 0.875 -2.635; Al -2.438 1.506 1.083; C -0.071 -3.553 2.583; C 3.089 -2.732 1.515; C 1.309 2.789 -3.132; C 2.109 -0.480 -3.824; C -3.746 2.288 -0.177; C -2.689 1.688 3.036; C 0.893 -0.435 2.306; C 0.479 -2.425 -0.442; C 2.274 0.723 -0.781; C -0.719 0.327 -2.383; C -2.356 -0.553 0.670; C -0.572 2.362 0.630; H -1.133 -3.255 2.525; H 0.194 -3.569 3.654; H -0.019 -4.599 2.232; H 3.525 -2.705 2.528; H 3.660 -2.010 0.906; H 3.312 -3.733 1.106; H 2.338 3.166 -3.263; H 0.825 3.445 -2.389; H 0.789 2.962 -4.091; H 1.633 -0.483 -4.820; H 2.038 -1.512 -3.438; H 3.182 -0.279 -3.991; H -4.757 1.873 -0.022; H -3.496 2.120 -1.239; H -3.834 3.380 -0.044; H -2.721 2.748 3.344; H -1.894 1.210 3.634; H -3.643 1.240 3.365; H 1.275 -0.786 3.281; H -0.091 0.008 2.570; H 1.584 0.397 2.057; H 1.033 -1.970 -1.291; H -0.596 -2.456 -0.715; H 0.777 -3.488 -0.496; H 3.215 1.021 -1.278; H 2.544 -0.240 -0.297; H 2.165 1.486 0.018; H -1.477 0.960 -1.874; H -0.891 0.549 -3.452; H -1.046 -0.730 -2.296; H -1.809 -1.291 1.295; H -3.395 -0.646 1.033; H -2.418 -0.961 -0.360; H -0.200 2.532 -0.403; H 0.310 2.263 1.297; H -0.980 3.350 0.911"}}}, "run_times": ["r²SCAN single point on a molecule, to choose its spin, in VASP (52 atoms): 64 s on 16 vCPUs (AMD EPYC).", "rev-vdW-DF2 relaxation of a crystal and its cell in VASP, 2 runs (416 atoms): 2,232 to 10,867 s each on 32 vCPUs (AMD EPYC).", "single points on a crystal, up to r²SCAN+rVV10, in VASP (416 atoms): 2,400 s on 32 vCPUs (Intel Xeon).", "single points on a crystal, up to PBE0, in VASP (416 atoms): 13,397 s on 32 vCPUs (AMD EPYC).", "rev-vdW-DF2 single point on a molecule in its crystal's shape, in VASP, 2 runs (52 atoms): 115 to 137 s each on 16 vCPUs (AMD EPYC).", "a search of a molecule's shapes, with the learned potential OrbMol-v2 (52 atoms): 148 s on 8 vCPUs (AMD EPYC).", "rev-vdW-DF2 relaxation of a molecule in VASP, 2 runs (52 atoms): 913 to 1,043 s each on 16 vCPUs (AMD EPYC).", "single points on a molecule, up to r²SCAN+rVV10, in VASP (52 atoms): 686 s on 16 vCPUs (Intel Xeon).", "single points on a molecule, up to PBE0, in VASP (52 atoms): 258 s on 16 vCPUs (AMD EPYC)."]}